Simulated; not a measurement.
{"formula": "CoZnSn", "space_group": "P2_1/m", "property": "relaxed structure and formation energy", "method": {"name": "r²SCAN", "program": "dft", "known_error": "On magnetic metals in our tests, it missed measured formation enthalpies by 0.08 eV per atom and volumes by 2% on average. Its competing phases and elements may have used any of our builds. Put on one zero, their energies agreed within 0.13 meV per atom in nine of ten, but about one magnetic run in fifty ended in another state."}, "notes": ["A learned potential took the relaxation's first steps, and DFT finished it. No distortion of lower symmetry was looked for, except any that an order of spins or orbitals brings, so the crystal may be unstable against one.", "The values with spin–orbit coupling rest on a further run, with no atom moved and the spins started along c. All the others leave it out.", "The hull is built from a list of measured and predicted phases of these elements, in the same method. Most of those were relaxed by a learned potential and then loosely by DFT, which in a few left the potential's cell as it was.", "In our tests the cohesive energies of 22 transition metals missed by 0.4 eV per atom on average, and a compound carries its elements' errors in proportion.", "The states at the Fermi level are averaged over about 0.1 eV.", "Our list of phases has no other structure of this formula, so none was compared.", "r²SCAN puts the magnetic metals Cr, Fe and Co too low in energy beside many of their compounds, so one that has been made can seem unstable, most of all where that element is among its competing phases. In our tests, the formation energies of CoSb, Co₂P, Zr₂Co, HfCo₂, FeGe, FeSi and Cr₃Si lay about 0.1 to 0.2 eV per atom above measured ones, but those of Pt's alloys with Cr or Fe (CrPt₃, FePt, FePt₃ and Fe₃Pt) lay about as far below. r²SCAN puts grey tin, the reference for Sn, about 0.1 eV per atom too far below white tin, the metal (against the real difference in Mehl et al., arXiv:2010.07168). So a metal's formation energy can be about 0.1 eV too high for each Sn atom, as our fit to measured intermetallics also finds, with a wide scatter. That changes its energy above the hull only where elemental Sn is a competing phase.", "r²SCAN can give a metal moments that are too large, or that the real one lacks, and can choose the wrong order."], "caution": "Some of these results are doubtful; see the notes after them.", "values": {"formation_energy_eV_per_atom": 0.055, "energy_above_hull_meV_per_atom": 93, "cohesive_energy_eV_per_atom": 3.1, "band_gap_eV": 0.0, "states_at_fermi_level_per_eV_per_atom": 0.39, "unenhanced_sommerfeld_coefficient_mJ_per_K2_per_mol_of_atoms": 0.92, "density_g_per_cm3": 8.08, "volume_Å3_per_atom": 16.65, "magnetic_order": "ferromagnetic", "kind_of_order_is_decided_in_this_method": false, "net_moment_μB_per_formula_unit": 1.26, "formation_energy_with_spin_orbit_eV_per_atom": 0.055, "band_gap_with_spin_orbit_eV": 0.0, "states_at_fermi_level_with_spin_orbit_per_eV_per_atom": 0.4, "dimensions_of_bonding": 3, "is_polar": false, "nearest_neighbours_Å": {"Co–Zn": 2.54, "Co–Sn": 2.58}, "neighbours": {"Co": "4 Zn (1 at 2.54, 2 at 2.56 and 1 at 2.58 Å), 2 Co at 2.57 Å and 4 Sn (1 at 2.58, 1 at 2.63 and 2 at 2.71 Å)", "Zn": "4 Co (1 at 2.54, 2 at 2.56 and 1 at 2.58 Å), 2 Zn at 2.55 Å and 3 Sn (1 at 2.80 and 2 at 2.93 Å)", "Sn": "4 Co (1 at 2.58, 1 at 2.63 and 2 at 2.71 Å), 3 Zn (1 at 2.80 and 2 at 2.93 Å) and 2 Sn at 3.09 Å"}, "lowest_mixture_of_other_formulas": [{"formula": "Co2Zn3", "space_group": "P4_132", "share_of_atoms": 0.556, "formation_energy_eV_per_atom": -0.069, "structure_is_from": "our own calculations"}, {"formula": "Sn", "share_of_atoms": 0.333}, {"formula": "Co", "share_of_atoms": 0.111}], "energy_above_that_mixture_meV_per_atom": 93}, "structure": {"cell": {"a": 5.114, "b": 3.957, "c": 5.122, "beta": 105.48}, "sites": [["Co", "2e", 0.1062, 0.25, 0.4048], ["Zn", "2e", 0.0952, 0.25, 0.8984], ["Sn", "2e", 0.5853, 0.25, 0.3064]], "relaxed_in": "r²SCAN", "before_relaxation": {"source": "a calculated one from the Alexandria database", "space_group": "P2_1/m", "cell": {"a": 5.067, "b": 4.171, "c": 5.072, "beta": 108.45}, "sites": [["Co", "2e", 0.1182, 0.25, 0.3984], ["Zn", "2e", 0.0711, 0.25, 0.8856], ["Sn", "2e", 0.6015, 0.25, 0.3304]]}}, "notes_on_the_results": {"notes": ["The formation energy is relative to ferromagnetic fcc Co (lower in r²SCAN than its usual form), hcp Zn and grey Sn.", "The magnetic order is undecided, since the lowest states are too close to rank with confidence."]}, "run_times": {"relaxation_and_ground_state": ["The learned potential PET-OMat, first guess at the structure, which DFT may not use (6 atoms): 9 s on 4 vCPUs (Intel Xeon).", "r²SCAN single point, 8 runs (6 atoms): from 10 s (288 k-points, light settings) to 30 s (288 k-points, spin-polarised, light settings) on 4 vCPUs (Intel Xeon), summing to 2.9 min.", "r²SCAN single point, 13 runs (spin-polarised): from 5 s (12 atoms, 168 k-points, light settings) to 42 s (24 atoms, 90 k-points, light settings) on 16 vCPUs, summing to 3.6 min.", "r²SCAN relaxation, 5 runs (spin-polarised): from 18 s (6 atoms, 420 k-points, 12 steps) to 67 s (12 atoms, 192 k-points, 9 steps) on 16 vCPUs, summing to 3.4 min.", "r²SCAN single point with band energies (6 atoms, 840 k-points, bands at 598 k-points, spin-polarised): 55 s on 16 vCPUs (Intel Xeon).", "r²SCAN single point with density of states (6 atoms, 192 k-points, 1,536-point k-mesh for the density of states, spin-polarised): 7 s on 16 vCPUs (AMD EPYC).", "r²SCAN+SOC single point with density of states (6 atoms, 192 k-points, 1,536-point k-mesh for the density of states): 56 s on 16 vCPUs (Intel Xeon).", "Together these used 2.6 vCPU-hours."]}}